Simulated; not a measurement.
{"formula": "InAlN2", "space_group": "I-42d", "property": "point defect", "of": {"defect": "Sn on In's site"}, "method": {"name": "r²SCAN supercell at one k-point, searched from several starting structures in PBEsol, corrected for its size, and set against HSE06's band edges", "program": "VASP 6.6.1, with our DFT code for the band edges and the permittivity, and pydefect 0.10.1 for the correction", "known_error": "Twenty donors' levels were 0.15 eV from measured ones on average, but the seven deeper than 0.1 eV were 0.4 off and the worst 1.4; formation energies were 0.5 eV off for Schottky and Frenkel pairs, nearly all in halides, and a like calculation of neutral oxygen vacancies was 0.8 eV off."}, "notes": ["Charges from +1 to −1 were calculated, in a supercell of 80 atoms whose images lie 10.3 Å apart. There, at one mean-value k-point, away from Γ, VASP relaxed seven defect structures with PBEsol, and then, with r²SCAN, the best at each charge that the defect held. A relaxation stops, often at its first step in the second functional, once it is predicted to gain under 4 meV more in the first or 8 meV in the second, and that gain is counted. One that runs out of steps may have up to 50 meV left. The size correction (after Kumagai and Oba) uses a static permittivity of 10.1 to 10.4 by axis.", "The remaining notes are on the crystal's structure and ground state.", "The gap in r²SCAN is typically 20 to 30% too narrow, by our tests."], "caution": "Some of these results are doubtful; see the notes after them.", "structure": {"cell": {"a": 4.707, "c": 9.184}, "sites": [["In", "4a", 0, 0, 0], ["Al", "4b", 0, 0, 0.5], ["N", "8d", 0.2985, 0.25, 0.125]], "relaxed_in": "r²SCAN", "starting_structure": "a calculated one from the Alexandria database"}, "values": {"host_band_gap_eV": 2.54, "stable_charges": [1, 0], "transition_levels": [{"charges": "+1/0", "above_valence_band_eV": 2.51, "below_conduction_band_eV": 0.03, "kind": "shallow donor"}], "formation_energy_with_fermi_level_at_valence_band_top_eV": {"+1": -1.75, "0": 0.76}, "formation_energy_with_fermi_level_in_mid_gap_eV": -0.48, "growth_for_these_energies": {"chemical_potentials_from_elements_at_0_K_eV": {"Sn": 0.0, "In": 0.0}, "in_equilibrium_with": ["the phases into which the crystal would decompose, in its place", "elemental In", "elemental Sn", "solid AlN from the Materials Project"]}}, "ground_state": {"method": "r²SCAN", "program": "our DFT code", "energy_above_hull_meV_per_atom": 35, "magnetic_order": "none"}, "notes_on_the_results": {"notes": ["Aligned by the mean electrostatic potential, HSE06's valence-band top lies 0.59 eV below r²SCAN's, and its conduction-band bottom 0.11 eV above r²SCAN's, whose gap is 1.84 eV with the supercell's settings. Unless it is said below, a deep level stays put while those edges move, so its depth changes by that edge's shift.", "The level (+1/0) is shallow: no deeper state of its electron was found by a search that began in PBEsol, and a hydrogen-like model with a calculated band mass of 0.21 free-electron masses binds it by roughly 0.028 eV.", "At a charge of +1, it has 4 N at 2.10 Å, where In had 4 N at 2.16 Å.", "By these energies the crystal can't form from N₂ at 1000 K and 1 bar (−1.03 eV for N), so, of the growths that its competing phases allow, the one that needs the least of that gas is taken, whether or not it is the best. These energies put the crystal 35 meV per atom above its competing phases of other formulas, so it is taken as level with them, which narrows the chemical potentials' range or fixes them.", "At a charge of −1 the extra electrons spread widely from each of the search's usual starting structures that settled in PBEsol, whose conduction band lies too low. So three distorted starting structures were relaxed again at a k-point where that band lies 0.96 eV higher. None gave a settled structure with those electrons localised in the gap. A DX centre isn't ruled out.", "With the Fermi level less than 1.75 eV above the valence-band top its energy is below zero, so it would form until it had pushed the Fermi level back.", "Only the nearest neighbours are listed, so longer bonds may be left out. HSE06 often makes so wide a gap too narrow, by a few tenths of an eV or, in the widest, by over 2 eV, so levels may lie further from one edge or both than is given, and one just inside the true gap may be missed. The edges' error also passes into the formation energies of charged states, and of those with a shallow or localised carrier.", "The remaining notes are on the crystal's structure and ground state.", "Another structure of this formula, one from the Materials Project in space group Pna2_1, lies 22 meV per atom below the crystal."]}, "run_times": {"this_property": ["Our DFT code, r²SCAN single point (8 atoms, 5×5×5 k-mesh): 5 s on 4 vCPUs (AMD EPYC).", "Our DFT code, HSE06 single point (8 atoms, 5×5×5 k-mesh): 16 s on 16 vCPUs (AMD EPYC).", "Our DFT code, r²SCAN single point with band energies (8 atoms, 6×6×6 k-mesh, bands at 4 k-points): 7 s on 4 vCPUs (AMD EPYC).", "Our DFT code, r²SCAN DFPT Γ-point phonons, permittivity and Born charges with their ground state (8 atoms, 128 k-points, further k-points of its own for the field's response): 21 s on 16 vCPUs (AMD EPYC).", "pydefect, finite-size charge corrections, 6 runs: 2 to 3 s each on 4 vCPUs (AMD EPYC), summing to 13 s.", "Its runs, timed or not, include those on the perfect crystal, and any on an element, but not those behind its hull of competing phases."]}}